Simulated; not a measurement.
{"capacitor": "A film of tetragonal (P4mm) BaTiO₃ (001), 17 cation planes thick, ending in TiO₂, at the polar bulk's lattice, between Co-ended CoAl(001) electrodes", "model": "It's a periodic stack at 0 K, which starts as one domain with abrupt, coherent interfaces, though the search may move their outermost anions. One slab of the electrode joins the film's top to the next image's bottom, which shorts the capacitor. The cell's area is 15.7 Å², each plane has 1 of the film's cations, and the electrodes are strained onto it. All but three planes at each face of the film move sideways as one, so in its middle the octahedra can't tilt, nor the film polarise in its plane. Each electrode is centred on the fourfold axis of a simple perovskite's cell, and the stack is held to whatever symmetry it has.", "method": "Plane-wave PAW DFT in VASP 6.6.1 at 520 eV, with 6 irreducible k-points, Gaussian smearing of 0.15 eV and no spin. For each face the learned potential PET-MAD proposed structures, from the registries that keep a simple perovskite's fourfold axis, at one orientation of the electrode. The whole stack's atoms and its third cell vector were then relaxed in r²SCAN+rVV10, with PET-MAD proposing the steps. Every other method is a single point on that structure. A barrier is the distance from the Fermi level to the film's band edge, extrapolated to its outermost cations along the straight line of the electrostatic potential at its middle's atoms, whose slope is the field. In a polar (001) fluorite that line is fitted with a tail from each face, which falls to 31% a plane, so its field is the one that the middle would have without the faces' distortions. r²SCAN+rVV10's edges are those of a crystal that repeats the film's middle, on a Γ-centred mesh and without spin–orbit coupling. Each other method's edges are those, moved by its difference from r²SCAN+rVV10 in the bulk. r²SCAN+rVV10, PBEsol, LDA and RPBE, whose gaps are too small, are each self-consistent in the whole stack. The values with HSE06's edges keep r²SCAN+rVV10's potential and Fermi level in the stack. The polarisation is the Berry phase of the crystal that repeats the middle, and the displacement field adds the electrons' response to the film's field, by PBEsol's optical permittivity. A layer's offset is null where it lacks a fifth or more of the bulk's anions. A contact is a pair within 1.2 times the sum of its covalent radii, and isn't a bond where anions lie between two metals.", "known_errors": "These ideal interfaces miss our marks against measured ones, which are rough, oxidised and full of defects. Our 52 barriers with HSE06's edges are a mean of 0.6 eV (28%) off, counting three that we couldn't calculate as wholly wrong, and their changes between electrodes 0.47 eV (94%), with 71% of signs right. In GaN the Fermi level always came out too near the valence band, by up to 1.2 eV. In our own tests, HSE06 in the whole stack differed from its edges alone by a mean of 0.15 eV, and by up to 0.7 (25%). An electrode twice as thick moved two stacks' barriers by up to 0.07 eV (3%), and Quantum ESPRESSO matched VASP's PBEsol barriers to a mean of 0.01 eV (under 1%). The barriers' changes on switching also miss our mark. Eight are a mean of 0.7 eV (130%) from measured ones, which is worse than guessing no change. SrRuO₃'s screening length on BaTiO₃ is 2.1 and 3.4 times two measured ones. An electrode twice as thick moved two stacks' changes by 0.05 eV (14 and 10%). Faces of nearly the same energy can have very different barriers, and the search can miss a lower one. Between HfO₂, Hf₀.₅Zr₀.₅O₂ and ZrO₂ on one electrode, beyond the usual shift between those films, 30% of the barriers differed by over 0.25 eV (14% of their mean), and the worst by 2.5 eV, which can reverse the change on switching. So such a difference may come from the face that was found, and not from the film or electrode.", "numerical_checks": "The relaxation took 6 DFT points, and left a largest force of 0.023 eV/Å. A single point with spin kept some moments, but changed the energy by under 0.005 eV a cell, which is too little to tell whether the stack is magnetic. A finer k-mesh moves PBEsol's barriers by up to 0.039 eV (2.2% of its gap), and the voltage across the film from -0.587 to -0.546 V (by 7%).", "doubts": ["Some of these results are doubtful; see the notes after them."], "the_film's_bulk": {"lattice": "stress-free", "atoms_in_its_cell": 5, "that_cell's_r²SCAN+rVV10_edges_A": [3.965, 3.965, 4.061], "angles_deg": [90.0, 90.0, 90.0], "gaps_eV": {"r²SCAN+rVV10": 2.23, "PBEsol": 1.83, "LDA": 1.78, "RPBE": 1.91, "TASK": 2.62, "HSE06": 3.33}, "the_polar_phase's_r²SCAN+rVV10_polarisation_across_the_film_uC_per_cm2": 34.4, "its_PBEsol_optical_permittivity": 5.65}, "the_electrodes": {"crystal": "CsCl-type CoAl", "face": "Co-ended CoAl(001)", "r²SCAN+rVV10_bulk_a_b_c_A": [2.817, 2.817, 2.817], "principal_strains_to_fit_the_film_percent": [-0.5, -0.5], "atomic_planes": 7, "atoms_in_its_first_plane": {"Co": 2}}, "on_switching": {"about": "The downward state is the upward one inverted. Each electrode keeps one registry in both polarities, but its bonding can change. The effective screening length is ε₀ times the barrier's change over the displacement field's, and is negative where that bonding outweighs the imperfect screening.", "either_electrode": {"electron_barrier_with_the_polarisation_pointing_away_less_towards_it_eV": {"r²SCAN+rVV10": 0.6, "PBEsol": 0.59, "LDA": 0.58, "RPBE": 0.6, "the_methods_agree_in_sign": "yes", "PBEsol_on_a_finer_k-mesh": 0.55}, "r²SCAN+rVV10_effective_screening_length_A": 0.096}}, "polarised_upwards": {"outcome": "It stays polar, with 83% of the bulk's polarisation across its middle.", "between_the_outermost_cation_planes_A": 32.26, "barriers_at_the_bottom_and_top_eV": {"HSE06's edges on r²SCAN+rVV10's line-up": {"for_electrons": [0.93, 0.34], "for_holes": [2.39, 2.98]}, "r²SCAN+rVV10": {"for_electrons": [0.54, -0.06], "for_holes": [1.67, 2.27]}, "PBEsol": {"for_electrons": [0.44, -0.15], "for_holes": [1.38, 1.96]}, "LDA": {"for_electrons": [0.41, -0.17], "for_holes": [1.35, 1.93]}, "RPBE": {"for_electrons": [0.46, -0.14], "for_holes": [1.43, 2.03]}, "PBEsol_on_a_finer_k-mesh": {"for_electrons": [0.43, -0.11], "for_holes": [1.38, 1.92]}}, "upward_field_in_the_film_MV_per_cm": {"r²SCAN+rVV10": -1.8, "PBEsol": -1.8, "LDA": -1.8, "RPBE": -1.9}, "r²SCAN+rVV10_in_the_middle": {"upward_polarisation_of_its_structure_at_no_field_uC_per_cm2": 28.4, "upward_displacement_field_uC_per_cm2": 27.5, "strain_across_the_film_percent": -0.4}, "r²SCAN+rVV10_cation_planes_from_the_bottom": {"height_A": [0.0, 1.95, 4.04, 6.0, 8.09, 10.04, 12.13, 14.09, 16.17, 18.13, 20.22, 22.17, 24.26, 26.22, 28.29, 30.26, 32.26], "cations'_offset_above_their_layer's_anions_A": [0.09, 0.08, 0.12, 0.1, 0.12, 0.1, 0.12, 0.1, 0.12, 0.1, 0.12, 0.1, 0.12, 0.1, 0.11, 0.1, 0.1], "that_offset_in_the_bulk_A": [0.14, 0.13, 0.14, 0.13, 0.14, 0.13, 0.14, 0.13, 0.14, 0.13, 0.14, 0.13, 0.14, 0.13, 0.14, 0.13, 0.14], "states_at_the_Fermi_level_per_eV_and_cation": [0.17, 0.0085, 0.013, 0.0002, 0.0011, 1.5e-05, 0.00015, 2.8e-06, 0.00015, 7.8e-06, 0.00097, 5.8e-05, 0.0076, 0.00046, 0.05, 0.0094, 0.27], "cations'_mean_Bader_charge_e": [2.14, 1.57, 2.3, 1.56, 2.3, 1.56, 2.3, 1.56, 2.3, 1.56, 2.3, 1.56, 2.3, 1.56, 2.3, 1.57, 2.04]}, "r²SCAN+rVV10_interfaces": {"bottom": {"outermost_cations_to_the_electrode's_first_plane_A": 1.96, "that_plane's_buckling_A": 0.0, "outermost_non-metals'_heights_beyond_those_cations_A": {"O": [0.09, 0.09]}, "contacts_from_the_film_to_the_electrode": [{"pair": "O–Co", "per_nm2": 12.7, "shortest_and_mean_A": [1.87, 1.87]}, {"pair": "Ti–Co", "per_nm2": 25.4, "shortest_and_mean_A": [2.79, 2.79]}, {"pair": "Ti–Al", "per_nm2": 6.4, "shortest_and_mean_A": [3.28, 3.28]}], "Bader_charge_of_the_electrode's_nearer_half_e_per_nm2": 1.53, "outermost_non-metals'_mean_Bader_charges_e": {"O": -1.21}, "search": "Of 4 structures relaxed on PET-MAD, no other was distinct and low enough to try in DFT."}, "top": {"outermost_cations_to_the_electrode's_first_plane_A": 1.78, "that_plane's_buckling_A": 0.0, "outermost_non-metals'_heights_beyond_those_cations_A": {"O": [-0.1, -0.1]}, "contacts_from_the_film_to_the_electrode": [{"pair": "O–Co", "per_nm2": 12.7, "shortest_and_mean_A": [1.88, 1.88]}, {"pair": "Ti–Co", "per_nm2": 25.4, "shortest_and_mean_A": [2.66, 2.66]}, {"pair": "Ti–Al", "per_nm2": 6.4, "shortest_and_mean_A": [3.1, 3.1]}], "Bader_charge_of_the_electrode's_nearer_half_e_per_nm2": 0.88, "outermost_non-metals'_mean_Bader_charges_e": {"O": -1.22}, "search": "Of 4 structures relaxed on PET-MAD, no other was distinct and low enough to try in DFT."}}, "r²SCAN+rVV10_structure": {"formula": "Ti9O26Ba8Co8Al6", "cell_A": [[3.965, 0.0, 0.0], [0.0, 3.965, 0.0], [0.0, 0.0, 44.317]], "atoms_x_y_z_A": "Co 3.97 1.98 -4.72; Co 1.98 3.97 -4.72; Al 1.98 1.98 -3.28; Al 3.97 3.97 -3.28; Co 3.97 1.98 -1.96; Co 1.98 3.97 -1.96; O 1.98 3.97 -0.09; O 3.97 1.98 -0.09; Ti 1.98 1.98 0.00; O 1.98 1.98 1.87; Ba 3.97 3.97 1.95; O 1.98 3.97 3.92; O 3.97 1.98 3.92; Ti 1.98 1.98 4.04; O 1.98 1.98 5.90; Ba 3.97 3.97 6.00; O 1.98 3.97 7.97; O 3.97 1.98 7.97; Ti 1.98 1.98 8.09; O 1.98 1.98 9.95; Ba 3.97 3.97 10.04; O 1.98 3.97 12.01; O 3.97 1.98 12.01; Ti 1.98 1.98 12.13; O 1.98 1.98 13.99; Ba 3.97 3.97 14.09; O 1.98 3.97 16.06; O 3.97 1.98 16.06; Ti 1.98 1.98 16.17; O 1.98 1.98 18.03; Ba 3.97 3.97 18.13; O 1.98 3.97 20.10; O 3.97 1.98 20.10; Ti 1.98 1.98 20.22; O 1.98 1.98 22.08; Ba 3.97 3.97 22.17; O 1.98 3.97 24.14; O 3.97 1.98 24.14; Ti 1.98 1.98 24.26; O 1.98 1.98 26.12; Ba 3.97 3.97 26.22; O 1.98 3.97 28.18; O 3.97 1.98 28.18; Ti 1.98 1.98 28.29; O 1.98 1.98 30.17; Ba 3.97 3.97 30.26; O 1.98 3.97 32.16; O 3.97 1.98 32.16; Ti 1.98 1.98 32.26; Co 3.97 1.98 34.03; Co 1.98 3.97 34.03; Al 3.97 3.97 35.34; Al 1.98 1.98 35.35; Co 3.97 1.98 36.78; Co 1.98 3.97 36.78; Al 1.98 1.98 38.19; Al 3.97 3.97 38.19"}}, "notes_on_the_results": {"doubts": ["In this stack, in r²SCAN+rVV10 a band edge at a face is past the Fermi level, so carriers have spilled into the film. "]}, "run_times": ["r²SCAN+rVV10 relaxation of the film's bulk crystal in VASP (5 atoms): 494 s on 32 vCPUs (AMD EPYC).", "r²SCAN+rVV10, PBEsol, LDA, RPBE, TASK band edges of the film's bulk crystal in VASP (5 atoms): 51 s on 32 vCPUs (AMD EPYC).", "HSE06 band edges of the film's bulk crystal in VASP (5 atoms): 881 s on 32 vCPUs (AMD EPYC).", "r²SCAN+rVV10 Berry phases and PBEsol optical permittivity of the film's bulk crystal in VASP (5 atoms): 1,003 s on 32 vCPUs (AMD EPYC).", "r²SCAN+rVV10 relaxation of an electrode's bulk crystal in VASP (2 atoms): 168 s on 16 vCPUs (AMD EPYC).", "search for an interface's structure with the learned potential PET-MAD, 2 runs (32 atoms): 26 to 30 s each on 8 vCPUs (Intel Xeon).", "first relaxation of a capacitor with the learned potential PET-MAD (57 atoms): 13 s on 8 vCPUs (AMD EPYC).", "r²SCAN+rVV10 relaxation of a capacitor in VASP, with steps from PET-MAD (57 atoms): 1,571 s on 32 vCPUs (AMD EPYC).", "r²SCAN+rVV10 single point of a capacitor in VASP, with Bader charges by critic2 (57 atoms): 447 s on 32 vCPUs (AMD EPYC).", "PBEsol, LDA, RPBE single points of a capacitor in VASP (57 atoms): 241 s on 32 vCPUs (AMD EPYC).", "PBEsol single point of a capacitor in VASP (57 atoms): 276 s on 32 vCPUs (Intel Xeon).", "r²SCAN+rVV10 single point of a capacitor with spin in VASP (57 atoms): 1,145 s on 32 vCPUs (AMD EPYC).", "single points of a capacitor in VASP, with no result: 526 s on 32 vCPUs (AMD EPYC).", "r²SCAN+rVV10 band edges and Berry phase of a crystal that repeats the film's middle in VASP (5 atoms): 105 s on 32 vCPUs (AMD EPYC)."]}